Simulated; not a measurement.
{"formula": "La4ScMg", "space_group": "P4/mmm", "property": "optical response and colour of a metal", "method": {"name": "r²SCAN", "program": "dft", "known_error": "In our tests on 21 metals, its reflectance near 633 nm missed the measured one by 4 percentage points in the median, but by 19 to 28 in copper, TiN and AuAl₂, and in an earlier test by 38 in VN."}, "notes": ["The spectrum is that of independent particles, without local fields or spin–orbit coupling. The free electrons' damping isn't calculated, but taken as 0.1 eV. The transitions between bands are smeared by 0.1 eV, and their lifetimes, which would smooth peaks and dips, are left out.", "A reflectance is a flat surface's at normal incidence, and the colour is that of its mirror reflection in daylight. They and ε are means over polarisations. The film is free-standing and has that mean ε, and the sunlight is AM1.5G. The sphere is far smaller than the wavelength, and a value for a range is a mean over photon energy.", "These are the figures of the magnetic order that is given, and can change much with that order. The plasma energy and colour can be far off if the moments are false. r²SCAN misplaces the f levels of La, so the transitions from or to them are unreliable.", "The lowest plasmon is taken as the first energy at which ε₁ rises through zero with an ε₂ under 2, or under 5 if that zero is sharp. The strongest peak of energy loss can lie far higher. Over 8 eV ε₁ often grazes zero, so the plasmon can be many eV wide, and another zero could have counted. Its energy hasn't been tested against measurement.", "The remaining notes are on the crystal's structure and ground state.", "r²SCAN can give a metal moments that are too large, or that the real one lacks, and can choose the wrong order."], "structure": {"cell": {"a": 3.737, "c": 14.409}, "sites": [["La", "2g", 0, 0, 0.3438], ["La", "2h", 0.5, 0.5, 0.1644], ["Sc", "1a", 0, 0, 0], ["Mg", "1d", 0.5, 0.5, 0.5]], "relaxed_in": "r²SCAN", "starting_structure": "a calculated one from the Alexandria database"}, "values": {"unscreened_plasma_energy_of_free_electrons_eV": 3.3, "least_unscreened_plasma_energy_over_polarisations_eV": 2.51, "polarisation_of_plasmon_and_onset": "across c", "lowest_plasmon_eV": 10.43, "interband_onset_eV": null, "reflectance_percent": {"450 nm": 66, "550 nm": 65, "633 nm": 65, "650 nm": 65}, "permittivity_at_633_nm": {"ε1": -10, "ε2": 21}, "interband_ε2": {"0.5 eV": 72, "0.75 eV": 52, "1 eV": 47, "1.25 eV": 46, "1.5 eV": 33, "2 eV": 21, "3 eV": 8.2, "5 eV": 3.5}, "plasmonic_quality_−ε1/ε2_at_633_nm": 0.48, "colour_CIELAB": {"L*": 85, "a*": 0, "b*": -1, "C*": 1}, "sunlight_absorbed_by_an_opaque_piece_percent": 33, "daylight_through_a_10_nm_film_percent": 22, "width_of_hyperbolic_range_eV": 0.0, "absorption_of_a_small_sphere_in_water_um2_per_um3": {"400 to 700 nm": 17, "700 to 1350 nm": 3.8}, "mean_interband_ε2_from_800_to_2500_nm": 48}, "ground_state": {"method": "r²SCAN", "program": "dft", "energy_above_hull_meV_per_atom": 52, "magnetic_order": "ferromagnetic"}, "notes_on_the_results": {"notes": ["The free electrons' plasma energy is 3.30 eV (3.6 across c and 2.5 along c). The plasmon is given for light polarised across c, where the crystal conducts best. That polarisation's ε₁ first rises through zero at 1.00 eV, but with an ε₂ of 42 that is too damped to count as a plasmon. The lowest zero that is sharp, or has little loss, is the plasmon at 10.43 eV.", "For light polarised across c, the ε₂ of the transitions between bands is already over 1 at 0.3 eV, the lowest energy that is looked at, so no onset is given. A clear window, in which it stays under 1 just above the plasmon, is looked for only where the plasmon lies under 5 eV.", "At 633 nm, depending on the polarisation, it reflects 65% across c and 67% along c, a contrast of 2 points.", "The absorption of a small sphere of it in water has no strong, clear peak between 0.5 and 5 eV, but rises to 154 μm² per μm³ by 5 eV. The sphere's plasmon needs ε₁ near −3.5 and a small ε₂.", "From 0.45 eV to 1.00 eV, ε₁ is negative for one polarisation and positive for another, and that is the widest of several such stretches. But to count as hyperbolic it has to be larger in size than ε₂ in both, and no such range is 0.05 eV wide. Within that stretch it comes nearest at 0.84 eV, where ε is −7.0 + 49i across c and 8.4 + 51i along c."]}, "run_times": {"this_property": ["r²SCAN single point with independent-particle optics (6 atoms, 676 k-points, 142 bands, k·p interpolation between the k-points, spin-polarised): 3.7 min on 4 vCPUs (AMD EPYC)."]}}